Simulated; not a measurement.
{"formula": "RbTmO2", "space_group": "R-3m", "property": "dielectric response", "method": {"name": "r²SCAN perturbation theory, at 0 K", "program": "our DFT code", "known_error": "In our tests against measurements, in r²SCAN, electronic permittivities of main-group and closed-shell compounds were typically 4% too high (65 crystals), and static ones under 20 were 4% off (85, mostly measured at room temperature); in oxides with 4f in the core, three electronic ones were within 7% and four static ones under 30 were 1 to 22% off."}, "notes": ["The indices and the reflectance, at normal incidence, hold well below the gap and above the vibrations, and the polarisability is by Clausius and Mossotti's relation. A single permittivity is a mean over directions, and the single index and the reflectance follow from the mean electronic permittivity. The principal indices are listed lowest first, and the birefringence is their spread.", "Tensors have x along a and y in the plane of a and b, and a Born tensor is that of the atom at its site's listed position, with a row for each direction of the field.", "The listed frequencies are harmonic, at Γ and transverse, with each degenerate set given once. Stability away from Γ wasn't calculated.", "The remaining notes are on the crystal's structure and ground state.", "Tm is calculated as trivalent, with its 4f electrons held in the core, so their moment and levels are left out. Its PAW file is pslibrary's, regenerated with an added f projector that was set by agreement with VASP.", "Tm's empty 4f level may really lie below the conduction band, and narrow the gap.", "The gap in r²SCAN is usually too narrow, unless a real 4f level lies inside it."], "values": {"static_permittivity": 13.9, "electronic_permittivity": 3.44, "ionic_permittivity": 10.4, "refractive_index": 1.85, "principal_refractive_indices": [1.795, 1.883, 1.883], "birefringence": 0.087, "reflectance_below_the_gap": 0.09, "electronic_polarisability_Å3_per_formula_unit": 7.0, "static_permittivity_tensor": [[15.9, 0, 0], [0, 15.9, 0], [0, 0, 9.76]], "electronic_permittivity_tensor": [[3.54, 0, 0], [0, 3.54, 0], [0, 0, 3.22]], "born_charges_e": [{"site": "Rb", "mean": 1.28, "tensor": [[1.07, 0, 0], [0, 1.07, 0], [0, 0, 1.69]]}, {"site": "Tm", "mean": 3.56, "tensor": [[4.08, 0, 0], [0, 4.08, 0], [0, 0, 2.51]]}, {"site": "O", "mean": -2.42, "tensor": [[-2.58, 0, 0], [0, -2.58, 0], [0, 0, -2.1]]}], "infrared_active_frequencies_cm-1": [70, 149, 243, 345], "permittivity_that_each_adds": [0.25, 1.07, 8.01, 1.11], "other_optical_frequencies_cm-1": [374, 497], "highest_polar_longitudinal_frequency_cm-1": 509}, "structure": {"cell": {"a": 3.413, "c": 19.455}, "sites": [["Rb", "3a", 0, 0, 0], ["Tm", "3b", 0, 0, 0.5], ["O", "6c", 0, 0, 0.2244]], "relaxed_in": "r²SCAN", "starting_structure": "a measured one from the Crystallography Open Database"}, "ground_state": {"method": "r²SCAN", "program": "our DFT code", "energy_above_hull_meV_per_atom": 0, "magnetic_order_without_4f_moments": "none"}, "notes_on_the_results": {"notes": ["Of the 10.4 that the ions add to the mean permittivity, 8.01 comes from the vibration at 243 cm⁻¹ (kinetic energy 87% O and 12% Tm), 1.11 from that at 345 cm⁻¹ (78% O and 21% Tm) and 1.07 from that at 149 cm⁻¹ (69% Rb, 20% Tm and 11% O). The lowest vibration that adds 0.1 or more is at 70 cm⁻¹ (70% Rb and 29% Tm), and adds 0.25. The polar vibrations' mean frequency, weighted by what each adds and taken over inverse squares, is 207 cm⁻¹.", "The lowest optical vibration's kinetic energy is 70% Rb and 29% Tm, and the highest one's 100% O.", "The structure's symmetry forbids piezoelectricity."]}, "run_times": {"this_property": ["Our DFT code, r²SCAN DFPT Γ-point phonons, permittivity and Born charges with their ground state (4 atoms, 196 k-points, 256-point k-mesh for the field's response in a reduced basis, 672-point k-mesh for the sum of the electric susceptibility): 2.7 min on 4 vCPUs (Intel Xeon)."]}}